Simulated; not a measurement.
{"formula": "BaCuSi4O10", "space_group": "P4/ncc", "property": "surface energy and band edges", "of": {"face": "(1 0 1)", "termination": "O, with O at 0.61 Å beneath it as cut"}, "method": {"name": "r²SCAN on a slab", "program": "dft"}, "notes": ["The cut isn't flat, but goes round some atoms.", "The cut breaks 4.5 Ba–O (2.73 to 2.91 Å), 3.0 Cu–O (1.92 Å) and 3.0 Si–O (1.63 to 1.64 Å) bonds per nm², for the two new faces together.", "The slab is bare and stoichiometric. A learned potential (PET-OMat) chose its cut and starting positions, from which r²SCAN relaxed it, with its middle held.", "The remaining notes are on the crystal's structure and ground state.", "r²SCAN can choose the wrong magnetic order, or give one to a crystal that really has none."], "caution": "The crystal's structure or ground state is in some doubt; see the notes after the results.", "values": {"surface_energy_J_per_m2": null, "ionisation_energy_eV": null, "electron_affinity_eV": null}, "structure": {"origin_choice": 2, "cell": {"a": 7.452, "c": 16.291}, "sites": [["Ba", "4b", 0.75, 0.25, 0], ["Cu", "4c", 0.25, 0.25, 0.0954], ["Si", "16g", 0.016, 0.0629, 0.3455], ["O", "8f", 0.527, 0.473, 0.25], ["O", "16g", 0.0006, 0.2218, 0.8637], ["O", "16g", 0.0283, 0.1178, 0.0911]], "relaxed_in": "r²SCAN", "starting_structure": "a measured one from the Crystallography Open Database", "slab": {"atoms": 128, "thickness_A": 13.6, "surface_cell": {"a": 7.45, "b": 17.91, "gamma": 90.0}}}, "ground_state": {"method": "r²SCAN", "program": "dft", "energy_above_hull_meV_per_atom": 4, "magnetic_order": "ferromagnetic", "kind_of_order_is_decided_in_this_method": false}, "notes_on_the_results": {"notes": ["The slab, or the cell that it's set against, may not have kept the crystal's state of spins and orbitals, since the slab has under a quarter of that cell's gap. More than 3.5 Å below the face, neighbouring atoms move 0.5 Å against each other as the slab relaxes, so it may no longer be a piece of this crystal. So its figures are unreliable, and none is given as a value.", "The remaining notes are on the crystal's structure and ground state.", "The magnetic order is undecided, since the lowest states are too close to rank with confidence.", "Without a U, the gap in r²SCAN of a compound with moments on an open d shell can be several times too narrow."], "on_the_method": {"known_error": "None applies, since it gives no value."}}, "run_times": {"this_property": ["The learned potential PET-OMat, first guess at the structure, which DFT may not use (64 atoms): 19 s on 4 vCPUs (AMD EPYC).", "The learned potential PET-OMat, screening and relaxations of candidate slabs, 6 runs: from 10 s (at most 96 atoms) to 55 min (at most 200 atoms, 9 faces) on 16 vCPUs (AMD EPYC), summing to 83 min.", "r²SCAN relaxation in a fixed cell, 6 runs (spin-polarised, cell with vacuum): from 77 s (64 atoms, 9 k-points, 6 steps) to 10 min (128 atoms, 10 k-points, 6 steps) on 16 vCPUs (AMD EPYC), summing to 31 min.", "r²SCAN single point, 8 runs (spin-polarised): from 18 s (64 atoms, 18 k-points) to 14 min (128 atoms, 24 k-points, cell with vacuum) on 16 vCPUs (AMD EPYC), summing to 35 min.", "r²SCAN single point with band energies, 2 runs (spin-polarised): 19 s (64 atoms, 8 k-points, bands at 1 k-point) and 3.5 min (128 atoms, 9 k-points, bands at 20 k-points, cell with vacuum) on 16 vCPUs (AMD EPYC).", "HSE06 single point with band energies (64 atoms, 8 k-points, bands at 1 k-point, spin-polarised): 55 s on 32 vCPUs (AMD EPYC).", "HSE06 single point (64 atoms, 4 k-points, spin-polarised, cell with vacuum): 2.5 min on 16 vCPUs (AMD EPYC).", "Together these used 42 vCPU-hours.", "These runs were for 3 cuts of its faces together."]}}